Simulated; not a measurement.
{"formula": "SiP", "space_group": "Cmc2_1", "property": "point defect", "of": {"defect": "S on P's site", "site": ["P", "4a", 0, 0.0004, 0.6401]}, "method": {"name": "HSE06 supercell at one k-point, with the atoms held where r²SCAN+rVV10 left them after a search in PBEsol, and corrected for its size", "program": "VASP 6.6.1, with our DFT code for the band gap and the permittivities, and pydefect 0.10.1 for the correction"}, "notes": ["Only the nearest neighbours are listed, so longer bonds may be left out.", "The remaining notes are on the crystal's structure and ground state.", "The gap in r²SCAN+rVV10 is typically 20 to 30% too narrow, by our tests."], "values": {"host_band_gap_eV": 1.87, "stable_charges": [1, -1], "further_charges_may_be_stable": true, "transition_levels": [{"charges": "+1/-1", "above_valence_band_eV": 1.57, "below_conduction_band_eV": 0.3}]}, "structure": {"cell": {"a": 3.518, "b": 20.508, "c": 13.829}, "sites": [["Si", "4a", 0, 0.0599, 0], ["Si", "4a", 0, 0.1707, 0.0416], ["Si", "4a", 0, 0.202, 0.6129], ["Si", "4a", 0, 0.205, 0.4438], ["Si", "4a", 0, 0.4326, 0.9288], ["Si", "4a", 0, 0.4356, 0.0981], ["P", "4a", 0, 0.0004, 0.6401], ["P", "4a", 0, 0.1138, 0.3521], ["P", "4a", 0, 0.2311, 0.9018], ["P", "4a", 0, 0.3106, 0.6423], ["P", "4a", 0, 0.3444, 0.1897], ["P", "4a", 0, 0.4589, 0.3993]], "relaxed_in": "r²SCAN+rVV10", "starting_structure": "a measured one from the Crystallography Open Database"}, "ground_state": {"method": "r²SCAN+rVV10", "program": "our DFT code", "energy_above_hull_meV_per_atom": 0, "magnetic_order": "none"}, "notes_on_the_results": {"notes": ["Charges from +1 to −1 were calculated, in a supercell of 72 atoms whose images lie 10.6 Å apart. There, at one mean-value k-point, away from Γ, VASP relaxed eleven defect structures with PBEsol, and then, with r²SCAN+rVV10, the best at each charge that the defect held. A relaxation stops, often at its first step in the second functional, once it is predicted to gain under 4 meV more in the first or 8 meV in the second, and that gain is counted. One that runs out of steps may have up to 50 meV left. The size correction (after Kumagai and Oba) uses a static permittivity of 6.8 to 10.8 by axis. Of three sites it is on the one that is lowest at a charge of +1, by 0.05 and 0.09 eV in PBEsol. Its other charges were started only there, and on another site its levels may differ. Of the six sites that P has, only three were calculated.", "VASP then ran HSE06 on three of the defect's structures and on the perfect cell, with the atoms held. Those are the states that were stable in r²SCAN or might become so, and the hybrid hasn't tested any other charge. The valence-band top is the perfect cell's highest level, moved by r²SCAN's step from its k-point to the true top, and the gap of 1.9 eV is HSE06's by our DFT code.", "As the Fermi level rises through the gap, the defect's charge goes from +1 to −1. (+1/−1) lies 1.57 eV above the valence-band top and 0.30 eV below the conduction-band bottom. It takes more than one electron at once, but there the charge 0 lies 0.04 eV higher, so near that a negative U isn't shown.", "Counting from the valence-band top, the study from r²SCAN+rVV10's energies, in the same gap, has (+1/−1) at 1.52 eV.", "At a charge of +1, it has 3 Si at 2.29 Å, where P had 3 Si at 2.27 to 2.30 Å. At a charge of −1, it has 2 Si at 2.15 to 2.25 Å, where P had 3 Si at 2.27 to 2.30 Å (of which 1 Si is now 3.15 Å away), and lies 0.8 Å off the site."], "on_the_method": {"known_error": "Twenty donors' levels were 0.13 eV from measured ones on average, but the eight deeper than 0.1 eV were 0.3 off and the worst 1.2."}}, "run_times": {"this_property": ["Our DFT code, r²SCAN single point (24 atoms, 20 k-points): 20 s on 4 vCPUs (AMD EPYC).", "Our DFT code, r²SCAN single point (24 atoms, 135 k-points): 18 s on 16 vCPUs (AMD EPYC).", "Our DFT code, r²SCAN single point with band energies, 3 runs (24 atoms, 20 k-points): from 9 s (bands at 15 k-points) to 26 s (bands at 67 k-points) on 16 vCPUs (AMD EPYC), summing to 50 s.", "Our DFT code, HSE06 single point with band energies (24 atoms, 40 k-points, bands at 5 k-points): 3.5 min on 32 vCPUs (AMD EPYC).", "Our DFT code, r²SCAN single point with band energies (24 atoms, 81 k-points, bands at 4 k-points): 11 s on 16 vCPUs (AMD EPYC).", "Our DFT code, r²SCAN DFPT Γ-point phonons, permittivity and Born charges with their ground state (24 atoms, 40 k-points, further k-points of its own for the field's response): 2.0 min on 16 vCPUs (AMD EPYC).", "pydefect, finite-size charge corrections, 12 runs: 2 to 3 s each on 4 vCPUs (AMD EPYC), summing to 25 s.", "Its runs, timed or not, include those on the perfect crystal, and the semilocal search for the defect's structures."]}}